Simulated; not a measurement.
{"formula": "CsBa2Cr2F11", "space_group": "I4/mmm", "property": "band gap and magnetic moments under pressure", "method": {"name": "r²SCAN+U (U = 1 eV on Cr), from cells of slightly less and more volume with the shape and atoms relaxed, at 0 K", "program": "dft", "known_error": "In our tests of r²SCAN on nine mostly stiff crystals without moments, the gap's dE/d ln V was on average 1.0 eV from the measured one and its dE/dP 7 meV per GPa, though a soft crystal's error per GPa can be many times that, and those tests say nothing of a magnet's slopes."}, "notes": ["The remaining notes are on the crystal's structure and ground state.", "In our tests on five chlorides and bromides, the gap in r²SCAN with a U was up to 1.5 eV too narrow. We have tested no fluoride, whose gap may be several eV too narrow.", "r²SCAN+U can choose the wrong magnetic order, or give one to a crystal that really has none."], "caution": "Some of these results are doubtful; see the notes after them.", "structure": {"cell": {"a": 6.022, "c": 15.205}, "sites": [["Cs", "2a", 0, 0, 0], ["Ba", "4d", 0, 0.5, 0.25], ["Cr", "4e", 0, 0, 0.3736], ["F", "2b", 0, 0, 0.5], ["F", "4e", 0, 0, 0.2486], ["F", "16m", 0.2238, 0.2238, 0.3654]], "relaxed_in": "r²SCAN+U (U = 1 eV on Cr)", "starting_structure": "a measured one from the Crystallography Open Database"}, "values": {"gap_slope_with_pressure_meV_per_GPa": -3.1, "gap_slope_with_log_volume_eV": 0.13, "least_direct_gap_slope_with_log_volume_eV": -0.49, "log_moment_slope_with_log_volume": 0.03, "hydrostatic_bulk_modulus_GPa": 40.9}, "ground_state": {"method": "r²SCAN+U", "program": "dft", "energy_above_hull_meV_per_atom": 0, "band_gap_eV": 4.11, "magnetic_order": "antiferromagnetic"}, "notes_on_the_results": {"notes": ["With 2% less and more volume (steps of 0.02 in ln V), and the shape and atoms relaxed, in the same magnetic order, the pressure changes by +0.86 and −0.77 GPa, which is a bulk modulus of 40.9 GPa. Each 1% of volume changes a by 0.49% and c by 0.02%.", "The r²SCAN+U gap changes by −3 meV when squeezed and by +2 meV when stretched, so dE/d ln V is 0.13 eV and dE/dP is −3.1 meV per GPa.", "The least direct gap changes by +10 meV when squeezed and by −10 meV when stretched, so its dE/d ln V is −0.49 eV and its dE/dP is 11.9 meV per GPa.", "The integral of the spin density's size, which is 0.39 μB per atom, changes by −0.07% when squeezed and by +0.06% when stretched, so d ln m/d ln V is 0.03.", "A slope of under 1 eV in the volume is within the method's error, so even its sign is unsure."]}, "run_times": {"this_property": ["r²SCAN+U relaxation in a fixed cell, 5 runs (16 atoms, 147 k-points, spin-polarised): from 19 s (1 step) to 33 s (5 steps) on 16 vCPUs (AMD EPYC), summing to 2.1 min.", "r²SCAN+U single point with band energies, 3 runs (16 atoms, 147 k-points, bands at 33 k-points, spin-polarised): 22 to 24 s each on 16 vCPUs (AMD EPYC), summing to 69 s.", "Together these used 52 vCPU-minutes."]}}